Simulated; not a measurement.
{"formula": "Ca2Pt3Ge", "space_group": "R-3m", "property": "plasma frequency and Fermi velocity", "method": {"name": "r²SCAN", "program": "The DFT code and BoltzTraP2 26.3.1", "known_error": "In our tests on 28 metals, its plasma frequencies missed the measured ones by 13% in the median and were mostly too high, most of all in the magnets Fe and FeSn, at 1.7 and 2.6 times the measured."}, "notes": ["BoltzTraP2 interpolated the bands from 231 irreducible k-points. The sums over the Fermi surface are at 300 K, without spin–orbit coupling. The plasma frequency is Drude's, unscreened. All electrons are taken to have one mean free path λ, which isn't calculated. Correlations that make electrons heavier are left out."], "values": {"plasma_frequency_eV": 5.19, "rms_fermi_velocity_1e5_m_per_s": 6.49, "resistivity_times_mean_free_path_1e-16_ohm_m2": 12.9, "lowest_plasma_frequency_eV": 4.23, "highest_plasma_frequency_eV": 6.72, "resistivity_times_mean_free_path_along_best_axis_1e-16_ohm_m2": 8.4, "resistivity_times_mean_free_path_along_worst_axis_1e-16_ohm_m2": 17.6}, "structure": {"cell": {"a": 5.578, "c": 12.335}, "sites": [["Ca", "6c", 0, 0, 0.3746], ["Pt", "9d", 0.5, 0, 0.5], ["Ge", "3a", 0, 0, 0]], "relaxed_in": "r²SCAN", "starting_structure": "a calculated one from the Alexandria database"}, "ground_state": {"method": "r²SCAN", "program": "dft", "energy_above_hull_meV_per_atom": 5, "magnetic_order": "none"}, "notes_on_the_results": {"notes": ["The plasma frequency is 4.23 eV in the ab plane and 6.72 along c, with a root mean square of 5.19. On their own k-mesh, these sums have 0.45 states per eV and atom at the Fermi level.", "The resistivity times λ is 17.6 × 10⁻¹⁶ Ω m² in the ab plane and 8.40 along c, with a harmonic mean of 12.9."]}, "run_times": {"this_property": ["r²SCAN single point with band energies, 2 runs (6 atoms, 500 k-points): 13 s (bands at 85 k-points) and 23 s (bands at 231 k-points) on 4 vCPUs (AMD EPYC).", "r²SCAN single point with band energies (6 atoms, 500 k-points, bands at 320 k-points): 13 s on 16 vCPUs (AMD EPYC).", "BoltzTraP2, band interpolation and Boltzmann transport, 2 runs (6 atoms, 6 bands): 7 s (231 irreducible k-points) and 9 s (85 irreducible k-points) on 4 vCPUs (AMD EPYC).", "Together these used 6.9 vCPU-minutes."]}}